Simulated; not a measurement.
{"formula": "La", "space_group": "P6_3/mmc", "property": "magnetic order and moments", "units": {"net spin moment": "μB per formula unit", "spin moment of La": "μB"}, "notes": ["An atom's calculated moment is the spin within a sphere whose radius is about 0.4 of its shortest bond. That isn't what is measured: in an ionic crystal it leaves out part of the ion's spin, a tenth in one test. So no difference from a measured moment is worked out.", "The measured volume is a single paper's, mostly at room temperature, and other papers' can differ from it by 1 or 2%.", "A ground state's magnetic order is among collinear orders.", "A ground state's net spin moment is of the spins alone.", "A ground state's spin moment of La is of the spin within an atomic sphere.", "A hybrid's magnetic order is among a few collinear orders from r²SCAN's search.", "The starting structure is a measured one from the Crystallography Open Database, with 4 atoms in the primitive cell.", "Each ground state has the lowest of a few collinear magnetic orders, which needn't be the real crystal's.", "A method without structure_from relaxed the crystal itself. Its time sums all of its runs on this crystal, with any search of magnetic orders. A method with structure_from starts from that ground state, whose runs its time leaves out, and so does one with relaxed_again_from, which then relaxes the crystal by its own method. Runs on elements and free atoms, which many crystals share, are mostly left out too. Machines differ, so like runs' times can differ severalfold. K-points are counted before symmetry."], "calculated": {"the local density approximation": [{"method": "LDA", "program": "our DFT code", "values": {"magnetic order": "none", "net spin moment": 0.0, "spin moment of La": 0.0}, "volume_above_measured_percent": -13.9, "vCPU_hours": 0.08, "longest_run": "Our DFT code, LDA relaxation (4 atoms, 2,166 k-points, 4 steps): 21 s on 4 vCPUs (AMD EPYC)"}], "GGAs": [{"method": "AM05", "program": "VASP 6.6.1", "values": {"magnetic order": "none", "net spin moment": 0.0, "spin moment of La": 0.0}, "volume_above_measured_percent": -7.7}, {"method": "BLYP", "program": "our DFT code", "values": {"magnetic order": "none", "net spin moment": 0.0, "spin moment of La": 0.0}, "volume_above_measured_percent": 6.8, "vCPU_hours": 0.059, "longest_run": "Our DFT code, BLYP relaxation (4 atoms, 1,734 k-points, 4 steps): 24 s on 4 vCPUs (AMD EPYC)"}, {"method": "PBE", "program": "our DFT code", "values": {"magnetic order": "none", "net spin moment": 0.0, "spin moment of La": 0.0}, "volume_above_measured_percent": -0.8, "vCPU_hours": 0.053, "longest_run": "Our DFT code, PBE relaxation (4 atoms, 1,800 k-points, 4 steps): 21 s on 4 vCPUs (AMD EPYC)"}, {"method": "PBEsol", "program": "our DFT code", "values": {"magnetic order": "none", "net spin moment": 0.0, "spin moment of La": 0.0}, "volume_above_measured_percent": -9.3, "vCPU_hours": 0.089, "longest_run": "Our DFT code, PBEsol relaxation (4 atoms, 1,944 k-points, 4 steps): 20 s on 4 vCPUs (AMD EPYC)"}, {"method": "revPBE", "program": "our DFT code", "values": {"magnetic order": "none", "net spin moment": 0.0, "spin moment of La": 0.0}, "volume_above_measured_percent": 3.0, "vCPU_hours": 0.06, "longest_run": "Our DFT code, revPBE relaxation (4 atoms, 1,734 k-points, 4 steps): 22 s on 4 vCPUs (AMD EPYC)"}, {"method": "RPBE", "program": "our DFT code", "values": {"magnetic order": "none", "net spin moment": 0.0, "spin moment of La": 0.0}, "volume_above_measured_percent": 4.6, "vCPU_hours": 0.06, "longest_run": "Our DFT code, RPBE relaxation (4 atoms, 1,734 k-points, 4 steps): 22 s on 4 vCPUs (AMD EPYC)"}], "GGAs with dispersion forces": [{"method": "BEEF-vdW", "program": "VASP 6.6.1", "values": {"magnetic order": "none", "net spin moment": 0.0, "spin moment of La": 0.0}, "volume_above_measured_percent": 0.3}, {"method": "optB86b-vdW", "program": "VASP 6.6.1", "values": {"magnetic order": "none", "net spin moment": 0.0, "spin moment of La": 0.0}, "volume_above_measured_percent": -6.8}, {"method": "optB88-vdW", "program": "VASP 6.6.1", "values": {"magnetic order": "none", "net spin moment": 0.0, "spin moment of La": 0.0}, "volume_above_measured_percent": -4.2}, {"method": "PBE+D3", "program": "our DFT code", "values": {"magnetic order": "none", "net spin moment": 0.0, "spin moment of La": 0.0}, "volume_above_measured_percent": -8.3, "vCPU_hours": 0.09, "longest_run": "Our DFT code, PBE+D3 relaxation (4 atoms, 1,944 k-points, 4 steps): 20 s on 4 vCPUs (AMD EPYC)"}, {"method": "rev-vdW-DF2", "program": "VASP 6.6.1", "values": {"magnetic order": "none", "net spin moment": 0.0, "spin moment of La": 0.0}, "volume_above_measured_percent": -6.1}, {"method": "revPBE+D3", "program": "our DFT code", "values": {"magnetic order": "none", "net spin moment": 0.0, "spin moment of La": 0.0}, "volume_above_measured_percent": -10.2, "vCPU_hours": 0.092, "longest_run": "Our DFT code, revPBE+D3 relaxation (4 atoms, 1,944 k-points, 4 steps): 21 s on 4 vCPUs (AMD EPYC)"}, {"method": "rVV10", "program": "VASP 6.6.1", "values": {"magnetic order": "none", "net spin moment": 0.0, "spin moment of La": 0.0}, "volume_above_measured_percent": 1.2}, {"method": "vdW-DF-cx", "program": "VASP 6.6.1", "values": {"magnetic order": "none", "net spin moment": 0.0, "spin moment of La": 0.0}, "volume_above_measured_percent": -9.4}, {"method": "vdW-DF2", "program": "VASP 6.6.1", "values": {"magnetic order": "none", "net spin moment": 0.0, "spin moment of La": 0.0}, "volume_above_measured_percent": 9.2}, {"method": "vdW-DF3-opt2", "program": "VASP 6.6.1", "values": {"magnetic order": "none", "net spin moment": 0.0, "spin moment of La": 0.0}, "volume_above_measured_percent": -6.9}], "meta-GGAs": [{"method": "LAK", "program": "VASP 6.6.1", "qualified_as": {"net spin moment": "in its own antiferromagnetic order"}, "values": {"magnetic order": "antiferromagnetic", "net spin moment": 0.0, "spin moment of La": 0.48}, "volume_above_measured_percent": 14.7}, {"method": "MS2", "program": "VASP 6.6.1", "values": {"magnetic order": "none", "net spin moment": 0.0, "spin moment of La": 0.0}, "volume_above_measured_percent": -4.6}, {"method": "revTPSS", "program": "VASP 6.6.1", "values": {"magnetic order": "none", "net spin moment": 0.0, "spin moment of La": 0.0}, "volume_above_measured_percent": -5.5}, {"method": "r²SCAN", "program": "our DFT code", "values": {"magnetic order": "none", "net spin moment": 0.0, "spin moment of La": 0.0}, "volume_above_measured_percent": -0.4, "vCPU_hours": 0.11, "longest_run": "Our DFT code, r²SCAN single point (4 atoms, 243 k-points, spin-polarised, light settings): 23 s on 4 vCPUs (Intel Xeon)"}, {"method": "r²SCAN", "program": "VASP 6.6.1", "values": {"magnetic order": "none", "net spin moment": 0.0, "spin moment of La": 0.0}, "volume_above_measured_percent": -0.1}, {"method": "r²SCAN+D3", "program": "our DFT code", "values": {"magnetic order": "none", "net spin moment": 0.0, "spin moment of La": 0.0}, "volume_above_measured_percent": -4.2, "vCPU_hours": 0.38, "longest_run": "Our DFT code, r²SCAN+D3 single point (8 atoms, 150 k-points, spin-polarised, light settings): 54 s on 4 vCPUs (AMD EPYC)"}, {"method": "r²SCAN+D4", "program": "our DFT code", "values": {"magnetic order": "none", "net spin moment": 0.0, "spin moment of La": 0.0}, "volume_above_measured_percent": -1.9, "vCPU_hours": 0.23, "longest_run": "Our DFT code, r²SCAN+D4 single point (8 atoms, 150 k-points, spin-polarised, light settings): 54 s on 4 vCPUs (AMD EPYC)"}, {"method": "r²SCAN+rVV10", "program": "our DFT code", "values": {"magnetic order": "none", "net spin moment": 0.0, "spin moment of La": 0.0}, "volume_above_measured_percent": -3.8, "vCPU_hours": 0.34, "longest_run": "Our DFT code, r²SCAN+rVV10 relaxation (4 atoms, 400 k-points, 7 steps): 33 s on 4 vCPUs (AMD EPYC)"}, {"method": "SCAN", "program": "VASP 6.6.1", "values": {"magnetic order": "none", "net spin moment": 0.0, "spin moment of La": 0.0}, "volume_above_measured_percent": -0.7}], "hybrid functionals": [{"method": "B3LYP", "program": "our DFT code", "values": {"magnetic order": "none", "net spin moment": 0.0, "spin moment of La": 0.0}, "volume_above_measured_percent": 8.6, "vCPU_hours": 0.64, "longest_run": "Our DFT code, B3LYP relaxation (4 atoms, 192 k-points, 5 steps): 2.0 min on 16 vCPUs (Intel Xeon)"}, {"method": "HSE06", "program": "our DFT code", "values": {"magnetic order": "none", "net spin moment": 0.0, "spin moment of La": 0.0}, "volume_above_measured_percent": 3.3, "vCPU_hours": 0.46, "longest_run": "Our DFT code, HSE06 relaxation (4 atoms, 192 k-points, 4 steps): 79 s on 16 vCPUs (AMD EPYC)"}, {"method": "HSE06+D3", "program": "our DFT code", "values": {"magnetic order": "none", "net spin moment": 0.0, "spin moment of La": 0.0}, "volume_above_measured_percent": -9.7, "vCPU_hours": 0.77, "longest_run": "Our DFT code, HSE06+D3 relaxation (4 atoms, 243 k-points, 4 steps): 96 s on 16 vCPUs (AMD EPYC)"}, {"method": "HSEsol", "program": "our DFT code", "values": {"magnetic order": "none", "net spin moment": 0.0, "spin moment of La": 0.0}, "volume_above_measured_percent": -2.4, "vCPU_hours": 0.44, "longest_run": "Our DFT code, HSEsol relaxation (4 atoms, 192 k-points, 4 steps): 77 s on 16 vCPUs (AMD EPYC)"}, {"method": "PBE0", "program": "our DFT code", "values": {"magnetic order": "none", "net spin moment": 0.0, "spin moment of La": 0.0}, "volume_above_measured_percent": 4.4, "vCPU_hours": 0.96, "longest_run": "Our DFT code, PBE0 relaxation (4 atoms, 192 k-points, 5 steps): 3.2 min on 16 vCPUs (Intel Xeon)"}, {"method": "r²SCAN0", "program": "our DFT code", "values": {"magnetic order": "none", "net spin moment": 0.0, "spin moment of La": 0.0}, "volume_above_measured_percent": 5.6, "vCPU_hours": 0.58, "longest_run": "Our DFT code, r²SCAN0 relaxation (4 atoms, 192 k-points, 5 steps): 1.8 min on 16 vCPUs (AMD EPYC)"}, {"method": "r²SCANh", "program": "our DFT code", "values": {"magnetic order": "none", "net spin moment": 0.0, "spin moment of La": 0.0}, "volume_above_measured_percent": 1.9, "vCPU_hours": 0.6, "longest_run": "Our DFT code, r²SCANh relaxation (4 atoms, 192 k-points, 4 steps): 1.8 min on 16 vCPUs (Intel Xeon)"}]}, "without_a_value": [{"methods": ["OFR2 in VASP"], "why": "Our set-up doesn't run it."}]}